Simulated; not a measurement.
{"formula": "Sr2TbAlSe5", "space_group": "Cmc2_1", "property": "point defect", "of": {"defect": "Sr vacancy", "site": ["Sr", "4a", 0, 0.1168, 0]}, "method": {"name": "HSE06 supercell at one k-point, with the atoms held where r²SCAN+rVV10 left them after a search in PBEsol, and corrected for its size", "program": "VASP 6.6.1, with our DFT code for the band gap and the permittivities, and pydefect 0.10.1 for the correction", "known_error": "This sort of defect wasn't checked systematically, but donors' levels deeper than 0.1 eV were 0.3 eV from measured ones on average, and anion vacancies' 0.5 eV; it binds localised holes less deeply than our study in r²SCAN, by up to 2 eV in the widest gaps."}, "notes": ["Charges from +4 to −2 were calculated, in a supercell of 54 atoms whose images lie 11.0 Å apart. There, at one mean-value k-point, away from Γ, VASP relaxed 60 defect structures with PBEsol, and then, with r²SCAN+rVV10, the best at each charge that the defect held. A relaxation stops, often at its first step in the second functional, once it is predicted to gain under 4 meV more in the first or 8 meV in the second, and that gain is counted. One that runs out of steps may have up to 50 meV left. The size correction (after Kumagai and Oba) uses a static permittivity of 12.5 to 13.1 by axis. Of two sites it is on the one that is lowest at a charge of −2, by 0.08 eV in PBEsol. Its other charges were started only there, and on another site its levels may differ.", "At a charge of 0 or above, the vacancy's holes can bond the anions around it in many ways. So further starting structures brought those anions together, or moved one towards the empty site. The most promising new structures, if any, were also relaxed in r²SCAN+rVV10, and count where it finds them clearly lower. A still lower one isn't ruled out.", "Only the nearest neighbours are listed, so longer bonds may be left out.", "The remaining notes are on the crystal's structure and ground state.", "Tb is calculated as trivalent, with its 4f electrons held in the core, so their moment and levels are left out. Its PAW file is pslibrary's, regenerated with an added f projector that was set by agreement with VASP.", "The gap in r²SCAN+rVV10 is usually too narrow, but the 4f levels that are left out, above all Pr's and Tb's, can really lie inside a wide gap, and make the real one narrower still."], "caution": "Some of these results are doubtful; see the notes after them.", "structure": {"cell": {"a": 4.088, "b": 18.367, "c": 12.823}, "sites": [["Sr", "4a", 0, 0.1168, 0], ["Sr", "4a", 0, 0.1248, 0.3561], ["Tb", "4a", 0, 0.2064, 0.655], ["Al", "4a", 0, 0.4425, 0.2549], ["Se", "4a", 0, 0.0423, 0.6505], ["Se", "4a", 0, 0.2941, 0.0053], ["Se", "4a", 0, 0.3166, 0.3137], ["Se", "4a", 0, 0.356, 0.6761], ["Se", "4a", 0, 0.4975, 0.9148]], "relaxed_in": "r²SCAN+rVV10", "starting_structure": "a calculated one from the Alexandria database"}, "values": {"host_band_gap_eV": 2.46, "stable_charges": null, "transition_levels": [{"charges": "+2/0", "above_valence_band_eV": null, "below_conduction_band_eV": null}, {"charges": "0/-2", "above_valence_band_eV": null, "below_conduction_band_eV": null}]}, "ground_state": {"method": "r²SCAN+rVV10", "program": "our DFT code", "energy_above_hull_meV_per_atom": 8, "magnetic_order_without_4f_moments": "none"}, "notes_on_the_results": {"notes": ["VASP then ran HSE06 on four of the defect's structures and on the perfect cell, with the atoms held. Those are the states that were stable in r²SCAN or might become so, and the hybrid hasn't tested any other charge. The valence-band top is the perfect cell's highest level, moved by r²SCAN's step from its k-point to the true top, and the gap of 2.5 eV is HSE06's by our DFT code. The 4f electrons of Tb are held in the core, so any band edge, level or trapping that they would bring is left out.", "As the Fermi level rises through the gap, the defect's charge seems to go from +2 to 0, then −2. (+2/0) isn't settled, and came out 0.53 eV above the valence-band top and 1.93 eV below the conduction-band bottom. It takes more than one electron at once, and there the charge +1 lies at most 0.53 eV higher (which is what a free hole adds to the charge of 0), so the size of any negative U isn't known. (0/−2) isn't settled: at a charge of −1, the study in r²SCAN, with self-interaction taken out, traps its hole, and the hybrid binds it less than that study does, and by under 0.6 eV if at all, on a structure from that study. Whatever that state's energy, the charges 0 and −2 cross 0.58 eV above the valence-band top and 1.88 eV below the conduction-band bottom. The charge of 0 may not be stable at all, since the state at a charge of −1 may lie lower.", "Counting from the valence-band top, the study from r²SCAN+rVV10's energies, in the same gap, has (+2/−1) unsettled at 0.36 eV; (−1/−2) at 0.81 eV. That study's energy at a charge of −1 isn't plain r²SCAN's, whose self-interaction tends to spread a carrier. The trapped hole's energy is taken from its orbital, as calculated in the same structure without that carrier.", "At a charge of −2, its 8 nearest Se (at first 3.09 to 3.50 Å away) move about 0.05 Å outwards. At a charge of 0, one Se atom nearby moves 2.5 Å, and then has 1 Se at 2.40 Å and 1 Tb at 2.87 Å. At a charge of +2, one Se atom nearby moves 2.5 Å towards the site, and then has 2 Se at 2.43 Å.", "With self-interaction taken out, the study in r²SCAN traps a hole 0.81 eV from the valence-band top, at a charge of −1. Methods can differ by half an eV or more on such a carrier, even on one structure.", "These further numbers aren't settled. A state at a charge of −1 isn't counted, since a carrier is bound less than in r²SCAN with its self-interaction taken out. If it is counted, then by HSE06's own states, at +2, 0, −1 and −2, the metastable (−1/−2) lies 0.45 eV above the valence-band top.", "The study in r²SCAN has these doubts, which the hybrid hasn't tested. With the Fermi level at the valence-band top, Tb on Sr's site and a distant vacancy of Tb together cost 1.4 eV less, so there this vacancy may turn into such a pair.", "HSE06 often makes so wide a gap too narrow, by a few tenths of an eV or, in the widest, by over 2 eV, so levels may lie further from one edge or both than is given, and one just inside the true gap may be missed."]}, "run_times": {"this_property": ["Our DFT code, r²SCAN single point, 2 runs (18 atoms): 32 s (20 k-points) and 84 s (80 k-points) on 4 vCPUs (Intel Xeon).", "Our DFT code, r²SCAN single point with band energies (18 atoms, 20 k-points, bands at 48 k-points): 29 s on 16 vCPUs (Intel Xeon).", "Our DFT code, r²SCAN single point with band energies, 2 runs (18 atoms): 26 s (20 k-points, bands at 9 k-points) and 61 s (81 k-points, bands at 4 k-points) on 4 vCPUs (Intel Xeon).", "Our DFT code, HSE06 single point (18 atoms, 20 k-points): 3.3 min on 16 vCPUs (Intel Xeon).", "Our DFT code, r²SCAN DFPT Γ-point phonons, permittivity and Born charges with their ground state (18 atoms, 40 k-points, 384-point k-mesh for the field's response in a reduced basis): 40 min on 16 vCPUs (Intel Xeon).", "pydefect, finite-size charge corrections, 59 runs: 2 to 5 s each on 4 vCPUs (AMD EPYC), summing to 2.7 min.", "Its runs, timed or not, include those on the perfect crystal, and the semilocal search for the defect's structures."]}}